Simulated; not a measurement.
{"formula": "Ba8PdZn2", "space_group": "C2/m", "property": "Bader charges", "method": {"name": "r²SCAN, with Bader's analysis of the density", "program": "our DFT code", "known_error": "In our tests on over 100 crystals, our DFT code's and VASP's mean charges of an element differed by 0.01 e in the median, and by about 0.3 e at most, in perchlorates, where our DFT code's match a calculation with all the electrons."}, "notes": ["Sites are numbered by element in the order of the structure's list, and are given only where an element's atoms differ by 0.05 e or more.", "A Bader charge is not an oxidation state: in a salt it's usually smaller, and in an alloy it also counts how the atoms share the space.", "Our own script averages the atoms' charges, and gives any maximum of the density on a bond between two like atoms of a non-metal or metalloid to those atoms."], "caution": "Some of these results are doubtful; see the notes after them.", "values": {"mean_charges_e": null}, "structure": {"cell": {"a": 21.441, "b": 5.797, "c": 7.877, "beta": 101.41}, "sites": [["Ba", "4i", 0.086, 0, 0.4051], ["Ba", "4i", 0.1575, 0, 0.9624], ["Ba", "4i", 0.2843, 0, 0.669], ["Ba", "4i", 0.4597, 0, 0.193], ["Pd", "2a", 0, 0, 0], ["Zn", "4i", 0.3034, 0, 0.2555]], "relaxed_in": "r²SCAN", "starting_structure": "a calculated one from the Alexandria database"}, "ground_state": {"method": "r²SCAN", "program": "our DFT code", "energy_above_hull_meV_per_atom": 76, "magnetic_order": "antiferromagnetic"}, "notes_on_the_results": {"notes": ["A run for this analysis departs from the ground state's: a moment differs by 0.21 μB. So one of the two isn't converged, or they are in different states. For that reason its figures, which follow, don't count as the crystal's values.", "Bader charges, in e, as each element's mean: Ba +0.71, Pd −2.12 and Zn −1.79.", "Where an element's atoms differ, their charges by site are: Ba1 +0.64, Ba2 +0.84, Ba3 +0.70 and Ba4 +0.67.", "The atoms' regions have mean volumes, in Å³, of: Ba 40.8, Pd 51.1 and Zn 51.0.", "The remaining notes are on the crystal's structure and ground state.", "Only some starts reach its moments, and DFT often gives such a metal moments that the real one lacks, so this one's may not be real."]}, "run_times": {"this_property": ["Our DFT code, r²SCAN single point with Bader charges (22 atoms, 108 k-points, spin-polarised): 27 min on 16 vCPUs (Intel Xeon)."]}}